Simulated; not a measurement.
{"formula": "Li3SbO4", "space_group": "P2/c", "property": "dielectric response", "method": {"name": "r²SCAN perturbation theory, at 0 K", "program": "dft", "known_error": "In our tests against measurements, in r²SCAN, electronic permittivities of main-group and closed-shell compounds were typically 4% too high (65 crystals), and static ones under 20 were 4% off (85, mostly measured at room temperature)."}, "notes": ["The indices and the reflectance, at normal incidence, hold well below the gap and above the vibrations, and the polarisability is by Clausius and Mossotti's relation. A single permittivity is a mean over directions, and the single index and the reflectance follow from the mean electronic permittivity. The principal indices are listed lowest first, and the birefringence is their spread.", "Tensors have x along a and y in the plane of a and b, and a Born tensor is that of the atom at its site's listed position, with a row for each direction of the field. An element's sites are numbered in the structure's order.", "The listed frequencies are harmonic, at Γ and transverse, with each degenerate set given once. Stability away from Γ wasn't calculated.", "The values leave out spin–orbit coupling.", "The remaining notes are on the crystal's structure and ground state.", "The gap in r²SCAN is typically 20 to 30% too narrow, by our tests."], "values": {"static_permittivity": 12.8, "electronic_permittivity": 3.28, "ionic_permittivity": 9.55, "refractive_index": 1.81, "principal_refractive_indices": [1.75, 1.821, 1.859], "birefringence": 0.109, "reflectance_below_the_gap": 0.083, "electronic_polarisability_Å3_per_formula_unit": 7.76, "static_permittivity_tensor": [[11.8, 0, -0.5], [0, 12.7, 0], [-0.5, 0, 14.0]], "electronic_permittivity_tensor": [[3.07, 0, -0.07], [0, 3.31, 0], [-0.07, 0, 3.45]], "born_charges_e": [{"site": "Li1", "mean": 1.21, "tensor": [[1.27, 0, 0.12], [0, 1.28, 0], [0.19, 0, 1.09]]}, {"site": "Li2", "mean": 1.11, "tensor": [[1.37, 0, 0.08], [0, 0.83, 0], [0.05, 0, 1.13]]}, {"site": "Li3", "mean": 1.03, "tensor": [[0.8, 0, -0.13], [0, 1.28, 0], [-0.17, 0, 1.03]]}, {"site": "Sb", "mean": 4.15, "tensor": [[3.41, 0, -0.35], [0, 4.19, 0], [-0.35, 0, 4.85]]}, {"site": "O1", "mean": -1.84, "tensor": [[-1.66, -0.25, -0.2], [-0.23, -2.03, -0.28], [-0.14, -0.2, -1.83]]}, {"site": "O2", "mean": -1.91, "tensor": [[-1.77, 0.03, 0.34], [0.02, -1.76, -0.37], [0.29, -0.45, -2.21]]}], "infrared_active_frequencies_cm-1": [179, 207, 237, 244, 283, 291, 306, 321, 326, 344, 383, 406, 410, 446, 449, 487, 560, 570, 601, 651, 691], "permittivity_that_each_adds": [1.0, 0.42, 0.9, 0.24, 0.48, 0.01, 1.69, 1.89, 1.25, 0.22, 0.0, 0.0, 0.04, 0.5, 0.09, 0.25, 0.02, 0.16, 0.17, 0.17, 0.05], "other_optical_frequencies_cm-1": [135, 209, 216, 236, 253, 259, 278, 287, 307, 327, 339, 362, 374, 416, 424, 448, 453, 498, 513, 524, 602, 629, 664, 722], "highest_polar_longitudinal_frequency_cm-1": 764}, "structure": {"cell": {"a": 5.113, "b": 6.079, "c": 5.113, "beta": 108.54}, "sites": [["Li", "2e", 0, 0.0709, 0.25], ["Li", "2e", 0, 0.6469, 0.25], ["Li", "2f", 0.5, 0.8891, 0.25], ["Sb", "2f", 0.5, 0.3555, 0.25], ["O", "4g", 0.255, 0.1386, 0.0227], ["O", "4g", 0.2762, 0.3977, 0.5061]], "relaxed_in": "r²SCAN", "starting_structure": "a measured one from the Crystallography Open Database"}, "ground_state": {"method": "r²SCAN", "program": "dft", "energy_above_hull_meV_per_atom": 0, "magnetic_order": "none"}, "notes_on_the_results": {"notes": ["Of the 9.55 that the ions add to the mean permittivity, 1.89 comes from the vibration at 321 cm⁻¹ (kinetic energy 68% O, 21% Li and 12% Sb), 1.69 from that at 306 cm⁻¹ (65% Li and 34% O) and 1.25 from that at 326 cm⁻¹ (62% O, 22% Li and 17% Sb). The lowest vibration that adds 0.1 or more is at 179 cm⁻¹ (55% Li and 41% O), and adds 1.00. The polar vibrations' mean frequency, weighted by what each adds and taken over inverse squares, is 279 cm⁻¹.", "The lowest optical vibration's kinetic energy is 71% Sb, 15% O and 14% Li, and the highest one's 89% O.", "The structure's symmetry forbids piezoelectricity."]}, "run_times": {"this_property": ["r²SCAN DFPT Γ-point phonons, permittivity and Born charges with their ground state (16 atoms, 60 k-points, further k-points of its own for the field's response): 26 s on 16 vCPUs (AMD EPYC)."]}}